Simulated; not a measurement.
{"formula": "Cs2SiOS2", "space_group": "P-1", "property": "electric field gradients and quadrupole couplings", "method": {"name": "r²SCAN+rVV10", "program": "dft", "known_error": "In our tests on 74 crystals, 83 quadrupole couplings of various elements lay typically 10% from the measured ones, and within 25% four times in five, though small ones can be far off."}, "notes": ["The gradients are for atoms at rest. Vzz is the tensor's principal value of largest size. A coupling is the size of eQVzz/h, for the isotope's tabulated quadrupole moment Q (Stone, IAEA, INDC(NDS)-0833, 2021). A site's number counts its element's sites in the structure's order.", "The remaining notes are on the crystal's structure and ground state.", "The gap in r²SCAN+rVV10 is typically 20 to 30% too narrow, by our tests."], "caution": "Some of these results are doubtful; see the notes after them.", "values": {"sites": {"Cs1": {"Vzz_1e21_V_per_m2": 6.78, "asymmetry": 0.93, "isotope": "133Cs", "quadrupole_coupling_size_MHz": 0.563, "highest_NQR_line_MHz": 0.109}, "Cs2": {"Vzz_1e21_V_per_m2": 8.53, "asymmetry": 0.94, "isotope": "133Cs", "quadrupole_coupling_size_MHz": 0.708, "highest_NQR_line_MHz": 0.137}, "Si": {"Vzz_1e21_V_per_m2": 3.66, "asymmetry": 0.23}, "O": {"Vzz_1e21_V_per_m2": 6.55, "asymmetry": 0.75, "Vzz_axis": "at 45° to its shortest bond (to Si)", "isotope": "17O", "quadrupole_coupling_size_MHz": 4.05, "highest_NQR_line_MHz": 1.12}, "S1": {"Vzz_1e21_V_per_m2": 10.4, "asymmetry": 0.23, "isotope": "33S", "quadrupole_coupling_size_MHz": 17.5, "highest_NQR_line_MHz": 8.82}, "S2": {"Vzz_1e21_V_per_m2": 10.1, "asymmetry": 0.31, "isotope": "33S", "quadrupole_coupling_size_MHz": 17.0, "highest_NQR_line_MHz": 8.64}}}, "structure": {"cell": {"a": 7.195, "b": 7.504, "c": 9.127, "alpha": 78.89, "beta": 50.29, "gamma": 71.17}, "sites": [["Cs", "2i", 0.1393, 0.1158, 0.1969], ["Cs", "2i", 0.2093, 0.2845, 0.6777], ["Si", "2i", 0.4817, 0.4614, 0.1449], ["O", "2i", 0.3099, 0.4621, 1.0761], ["S", "2i", 0.2979, 0.6627, 0.3547], ["S", "2i", 0.3654, 0.8112, 0.8142]], "relaxed_in": "r²SCAN+rVV10", "starting_structure": "a calculated one from the Open Quantum Materials Database"}, "ground_state": {"method": "r²SCAN+rVV10", "program": "dft", "energy_above_hull_meV_per_atom": 33, "magnetic_order": "none"}, "notes_on_the_results": {"notes": ["By Löwdin's projections, O's p orbital along the axis of Vzz holds 1.58 electrons, and the two across it 1.75 each on average. These counts move charge from anions to cations, so they compare only between sites with like neighbours, and to about 0.03 electron. In our tests an imbalance of under 0.2 electron followed the gradient poorly.", "Where the asymmetry is near 1, Vzz's sign and axis say little.", "The remaining notes are on the crystal's structure and ground state.", "The crystal's relaxation moved far from the starting structure."]}, "run_times": {"this_property": ["r²SCAN+rVV10 single point with electric field gradients (12 atoms, 120 k-points): 14 s on 16 vCPUs (Intel Xeon).", "r²SCAN+rVV10 single point (12 atoms, 120 k-points): 23 s on 16 vCPUs (Intel Xeon).", "Together these used 9.9 vCPU-minutes."]}}